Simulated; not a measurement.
{"formula": "LiMg2RuH7", "space_group": "P6_3/mmc", "property": "infrared spectrum", "method": {"name": "r²SCAN, from the harmonic vibrations at Γ and the Born charges", "program": "dft", "known_error": "In our tests of r²SCAN on 200 measured infrared and Raman lines of 41 crystals, half of the frequencies were within 1.6% and nine in ten within 7%, soft ones worst, but no intensity was compared with a measurement."}, "notes": ["Only a few kinds of bond are examined in naming a mode's motion, so it may also stretch others.", "The lines are at their harmonic, transverse frequencies, and a negative one is imaginary. Stability away from Γ wasn't calculated. Intensities are areas, averaged over directions and for a mole of the formula as it's written. A relative one has the largest as 100, and is null where symmetry forbids the line. Brackets give the direction of the field that is absorbed. Only the main shares of the kinetic energy are given.", "The remaining notes are on the crystal's structure and ground state.", "The gap in r²SCAN is typically 20 to 30% too narrow, by our tests."], "caution": "Some of these results are doubtful; see the notes after them.", "values": {"infrared_active_lines": 11, "strongest_line_cm-1": null, "as_calculated_for_the_unstable_structure": {"strongest_line_cm-1": 1704, "its_intensity_km_per_mol": 2339, "total_intensity_km_per_mol": 7941, "highest_polar_longitudinal_frequency_cm-1": 1808, "lines": [{"frequency_cm-1": -102, "symmetry": "B2g", "relative_intensity": null, "raman_active": false, "kinetic_energy": "H 100%"}, {"frequency_cm-1": -100, "symmetry": "A2g", "relative_intensity": null, "raman_active": false, "kinetic_energy": "H 100%"}, {"frequency_cm-1": 80, "symmetry": "E2u", "relative_intensity": null, "raman_active": false, "kinetic_energy": "Ru 68%, Mg 28%"}, {"frequency_cm-1": 130, "symmetry": "E1u (⊥ c)", "relative_intensity": 36, "raman_active": false, "kinetic_energy": "Li 84%"}, {"frequency_cm-1": 136, "symmetry": "E2g", "relative_intensity": null, "raman_active": true, "kinetic_energy": "Li 94%"}, {"frequency_cm-1": 141, "symmetry": "B2u", "relative_intensity": null, "raman_active": false, "kinetic_energy": "Ru 78%, Mg 18%"}, {"frequency_cm-1": 198, "symmetry": "E2u", "relative_intensity": null, "raman_active": false, "kinetic_energy": "Mg 71%, Ru 28%"}, {"frequency_cm-1": 202, "symmetry": "E1u (⊥ c)", "relative_intensity": 33, "raman_active": false, "kinetic_energy": "Mg 68%, Ru 24%"}, {"frequency_cm-1": 216, "symmetry": "B1g", "relative_intensity": null, "raman_active": false, "kinetic_energy": "Mg 98%"}, {"frequency_cm-1": 227, "symmetry": "E2g", "relative_intensity": null, "raman_active": true, "kinetic_energy": "Mg 99%"}, {"frequency_cm-1": 230, "symmetry": "A2u (∥ c)", "relative_intensity": 7, "raman_active": false, "kinetic_energy": "Mg 68%, Ru 31%"}, {"frequency_cm-1": 230, "symmetry": "E1g", "relative_intensity": null, "raman_active": true, "kinetic_energy": "Mg 99%"}, {"frequency_cm-1": 296, "symmetry": "A1g", "relative_intensity": null, "raman_active": true, "kinetic_energy": "Mg 100%"}, {"frequency_cm-1": 321, "symmetry": "B2u", "relative_intensity": null, "raman_active": false, "kinetic_energy": "Mg 82%, Ru 18%"}, {"frequency_cm-1": 352, "symmetry": "E2g", "relative_intensity": null, "raman_active": true, "kinetic_energy": "H 100%"}, {"frequency_cm-1": 377, "symmetry": "E1g", "relative_intensity": null, "raman_active": true, "kinetic_energy": "H 99%"}, {"frequency_cm-1": 425, "symmetry": "A2u (∥ c)", "relative_intensity": 13, "raman_active": false, "kinetic_energy": "Li 95%"}, {"frequency_cm-1": 452, "symmetry": "B1g", "relative_intensity": null, "raman_active": false, "kinetic_energy": "Li 98%"}, {"frequency_cm-1": 556, "symmetry": "E1u (⊥ c)", "relative_intensity": 37, "raman_active": false, "kinetic_energy": "H 94%"}, {"frequency_cm-1": 564, "symmetry": "E2g", "relative_intensity": null, "raman_active": true, "kinetic_energy": "H 94%"}, {"frequency_cm-1": 700, "symmetry": "A1u", "relative_intensity": null, "raman_active": false, "kinetic_energy": "H 100%"}, {"frequency_cm-1": 700, "symmetry": "B1u", "relative_intensity": null, "raman_active": false, "kinetic_energy": "H 100%"}, {"frequency_cm-1": 816, "symmetry": "E2u", "relative_intensity": null, "raman_active": false, "kinetic_energy": "H 98%"}, {"frequency_cm-1": 817, "symmetry": "E1u (⊥ c)", "relative_intensity": 4, "raman_active": false, "kinetic_energy": "H 98%"}, {"frequency_cm-1": 841, "symmetry": "E1g", "relative_intensity": null, "raman_active": true, "kinetic_energy": "H 100%"}, {"frequency_cm-1": 845, "symmetry": "E2g", "relative_intensity": null, "raman_active": true, "kinetic_energy": "H 100%"}, {"frequency_cm-1": 850, "symmetry": "E2u", "relative_intensity": null, "raman_active": false, "kinetic_energy": "H 99%"}, {"frequency_cm-1": 852, "symmetry": "E1u (⊥ c)", "relative_intensity": 5, "raman_active": false, "kinetic_energy": "H 99%"}, {"frequency_cm-1": 885, "symmetry": "A1g", "relative_intensity": null, "raman_active": true, "kinetic_energy": "H 100%"}, {"frequency_cm-1": 890, "symmetry": "B1g", "relative_intensity": null, "raman_active": false, "kinetic_energy": "H 98%"}, {"frequency_cm-1": 932, "symmetry": "B2u", "relative_intensity": null, "raman_active": false, "kinetic_energy": "H 97%"}, {"frequency_cm-1": 933, "symmetry": "A2u (∥ c)", "relative_intensity": 0, "raman_active": false, "kinetic_energy": "H 97%"}, {"frequency_cm-1": 1587, "symmetry": "A2u (∥ c)", "relative_intensity": 95, "raman_active": false, "kinetic_energy": "H 99%"}, {"frequency_cm-1": 1679, "symmetry": "B1g", "relative_intensity": null, "raman_active": false, "kinetic_energy": "H 98%"}, {"frequency_cm-1": 1699, "symmetry": "E2u", "relative_intensity": null, "raman_active": false, "kinetic_energy": "H 98%", "motion": "stretches Ru–H"}, {"frequency_cm-1": 1704, "symmetry": "E1u (⊥ c)", "relative_intensity": 100, "raman_active": false, "kinetic_energy": "H 98%", "motion": "stretches Ru–H"}, {"frequency_cm-1": 1791, "symmetry": "A2u (∥ c)", "relative_intensity": 10, "raman_active": false, "kinetic_energy": "H 98%", "motion": "stretches Ru–H"}, {"frequency_cm-1": 1807, "symmetry": "B2u", "relative_intensity": null, "raman_active": false, "kinetic_energy": "H 98%", "motion": "stretches Ru–H"}, {"frequency_cm-1": 1931, "symmetry": "E1g", "relative_intensity": null, "raman_active": true, "kinetic_energy": "H 100%", "motion": "stretches Ru–H"}, {"frequency_cm-1": 1932, "symmetry": "E2g", "relative_intensity": null, "raman_active": true, "kinetic_energy": "H 100%", "motion": "stretches Ru–H"}, {"frequency_cm-1": 1972, "symmetry": "A1g", "relative_intensity": null, "raman_active": true, "kinetic_energy": "H 100%", "motion": "stretches Ru–H"}, {"frequency_cm-1": 1973, "symmetry": "B1g", "relative_intensity": null, "raman_active": false, "kinetic_energy": "H 100%", "motion": "stretches Ru–H"}]}}, "structure": {"cell": {"a": 4.676, "c": 10.605}, "sites": [["Li", "2b", 0, 0, 0.25], ["Mg", "4f", "1/3", "2/3", 0.0755], ["Ru", "2a", 0, 0, 0], ["H", "2c", "1/3", "2/3", 0.25], ["H", "12k", 0.1658, 0.3316, 0.5951]], "relaxed_in": "r²SCAN", "starting_structure": "a measured one, of the deuterated compound, from the Crystallography Open Database"}, "ground_state": {"method": "r²SCAN", "program": "dft", "energy_above_hull_meV_per_atom": 0, "magnetic_order": "none"}, "notes_on_the_results": {"notes": ["By symmetry, the optical modes are 3A1g + 4E1g + 6E2g, seen in Raman spectra alone; 5A2u + 6E1u, seen in infrared spectra alone; and A1u + A2g + 5B1g + B1u + B2g + 4B2u + 5E2u, seen in neither.", "The second strongest line, at 1587 cm⁻¹, is 95% as strong as the strongest, so a small error could make them change places. No line or strength counts as a value, since the structure is unstable.", "The Born charges, as means over directions and each element's atoms, are 1.03 for Li, 1.96 for Mg, −2.84 for Ru and −0.30 for H. A line's dipole needn't follow from the mean Born charges, since their principal values run from 0.81 to 1.48 for Li, from 1.50 to 2.20 for Mg, from −3.24 to −2.04 for Ru and from −1.34 to 0.10 for H.", "An imaginary frequency means that in r²SCAN the crystal would distort along that vibration. Moving the atoms along the vibration at 102i cm⁻¹ would lower the space group to P-31c."]}, "run_times": {"this_property": ["r²SCAN DFPT Γ-point phonons, permittivity and Born charges with their ground state (22 atoms, 75 k-points, further k-points of its own for the field's response): 27 s on 16 vCPUs (AMD EPYC)."]}}